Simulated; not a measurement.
{"formula": "SrF2", "space_group": "Fm-3m", "property": "the elastic constants, and the bulk, shear and Young's moduli", "method": {"name": "small strains, starting from the crystal as relaxed in OFR2", "program": "VASP 6.6.1", "run_in": "OFR2", "as_run": ["VASP strained the relaxed crystal, in OFR2."], "in_general": "The cell is strained slightly along each independent direction, its atoms are relaxed, and the elastic constants are read from the stresses, in the ground state's own method and magnetic order. The moduli are Hill's means for a dense polycrystal at 0 K. They say how a perfect crystal gives at first, and nothing of when it yields or breaks. Our DFT code, VASP or ABINIT gives the forces and stresses, and our own scripts fit the constants to them. Outside our DFT code they also relax the atoms, and they correct VASP's stress for its cutoff."}, "notes": ["VASP strained the relaxed crystal, in OFR2."], "values": {"bulk_modulus_in_GPa": 76, "shear_modulus_in_GPa": 40, "Young's_modulus_in_GPa": 102}, "structure": {"cell": {"a": 5.758}, "sites": [["Sr", "4a", 0, 0, 0], ["F", "8c", 0.25, 0.25, 0.25]], "relaxed_in": "OFR2", "starting_structure": "a measured one from the Crystallography Open Database"}, "notes_on_the_results": {"notes": ["Elastic constants in GPa (atoms relaxed under strains of about 1%): C₁₁ = 132, C₁₂ = 48.4, C₄₄ = 39.0.", "A polycrystal, by Hill's mean: bulk modulus 76.3 GPa, shear modulus 40.1 GPa, Young's modulus 102 GPa, Poisson's ratio 0.28."]}, "run_times": {"this_calculation": ["The learned potential PET-OMat, finite-difference Hessian to precondition DFT's relaxation, 2 runs (3 atoms): 11 s each on 4 vCPUs (AMD EPYC).", "VASP, OFR2 relaxation in a fixed cell for the elastic constants, 2 runs (3 atoms, 7×7×7 k-mesh): 2.8 min (2 steps) and 3.5 min (3 steps) on 4 vCPUs (AMD EPYC).", "Together these used 27 vCPU-minutes."]}}